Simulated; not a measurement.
{"material": "Hf0.5Zr0.5O2 with Sr on 3.12% of the cation sites and Ta on 6.25% of the cation sites, stress-free", "wanted": "its permittivity, stiffness and piezoelectric constants", "series": ["Hf0.5Zr0.5O2 with 1 X on cation sites and 2 Ta on cation sites, in a cell of 32 formula units, stress-free: the element X changes", "Fluorite oxides with 1 Sr on cation sites and 2 Ta on cation sites, in a cell of 32 formula units, stress-free: the host changes", "Hf0.5Zr0.5O2 with n Sr on cation sites and 2n Ta on cation sites, in a cell of 32 formula units, stress-free: the number n changes"], "method": "Plane-wave PAW DFT in our DFT code, at 0 K, in a neutral periodic cell of 32 formula units, Zr15Hf14Ta2SrO64, with a smooth cutoff centred at 570 eV (510 in HSE06). Structures were searched with the learned potential PET-MAD, and relaxed on the forces of r²SCAN+rVV10. The cations are in one fixed quasi-random arrangement. The search for the tetragonal phase leans against forms in which Hf and Zr lose their eighth bond, so such a form can lie lower. The cell's edges are relaxed and its angles held, but for the monoclinic one. Values in r²SCAN, PBEsol, LDA and HSE06 are each relaxed again in that functional, on its own lattice. Gaps are between the last filled and the first empty level on four k-points that include Γ, after a search for lower electronic states. Optical permittivities and Born charges are by perturbation theory, on k-points that our DFT code refines. The ions' harmonic response, the stiffness and the Berry phases are by finite differences on the k-point (¼, ¼, ¼), and in HSE06 on those four points.", "definitions": "Permittivities are relative and at fixed strain, stiffnesses are at fixed field, and piezoelectric constants are the proper ones. All are those of one domain, with no part from moving walls, hopping defects or a change of phase. Axes 1, 2 and 3 are x, y and z, which lie along or near each cell's a, b and c. In the polar phase a is the long axis, and c points along the polarisation as counted from the fluorite structure. The tetragonal phase has a cell like the fluorite's, and its fourfold axis is that of its largest shift, which is usually a. d33f is along c, with the plane across it clamped. A mean is a third of the trace. The effective polar frequency is that at which one vibration with all the Born charges' strength would give the ions' part of the permittivity. The shifts are means along axis 3, for a field or a strain along it, and linearity is tested only there. Coordinations are Hoppe's effective ones.", "known_errors": ["Mean errors of r²SCAN+rVV10 against measurements at room temperature, with marks that were set beforehand: monoclinic and polar fluorites' static permittivity, 17% on 4 values (mark 25%); bulk yttria-stabilised zirconia's static permittivity, 21% on 4 values (mark 20%) and 44% on 1 change with doping, which misses; doped tetragonal and cubic films' static permittivity, 41% on 6 values (mark 25%), which misses; yttria-stabilised zirconia's optical permittivity, 9% on 1 value (mark 10%).", "For HfO2 and its alloys alone, the sizes were off by these amounts: static permittivity −31 to +145% (8 values).", "For ZrO2 and its alloys alone, the sizes were off by these amounts: static permittivity −11 to +27% (6 values); optical permittivity +9% (1 value).", "Laboratories differ by up to about half on these permittivities. Stiffnesses, piezoelectric constants, strained films and uncompensated vacancies weren't checked against measurements.", "Against denser k-meshes, in one or two doped cells, the semilocal permittivities, stiffnesses and e33 moved by 0.2% at most, and the shears' e by under 2%, but the one k-point splits tetragonal HfO2's two equal principal values by up to 6%.", "In 16 polar cells VASP, along our DFT code's patterns of shifts, differed on average by 2.9% in the ions' part of ε33, 3.7% in e33 and 0.6% in C33.", "In 3 doped hafnias, the standard deviation between two or three quasi-random arrangements was 0 to 2% in the monoclinic phase's mean static permittivity, 1 to 5% in the polar one's, 18 to 39% in the tetragonal one's and 7 to 43% in e33.", "In 5 doped zirconias, the standard deviation between two or three quasi-random arrangements was 0 to 1% in the monoclinic phase's mean static permittivity, 1 to 10% in the polar one's, 2 to 7% in the tetragonal one's and 3 to 32% in e33."], "doubts": ["Some of these results are doubtful; see the notes after them."], "phases": {"polar orthorhombic (Pca2₁)": {"mean_static_permittivity": {"r²SCAN+rVV10": 23.7, "r²SCAN": 24.6, "PBEsol": 25.1, "LDA": 23.4, "HSE06": 23.7}, "static_permittivity_11_22_33": {"r²SCAN+rVV10": [20.8, 25.9, 24.4], "r²SCAN": [21.4, 27.1, 25.4], "PBEsol": [22.1, 27.9, 25.2], "LDA": [20.8, 26.0, 23.5], "HSE06": [20.5, 26.0, 24.6]}, "mean_optical_permittivity": {"r²SCAN+rVV10": 4.92, "r²SCAN": 4.9, "PBEsol": 5.36, "LDA": 5.36, "HSE06": 4.57}, "e33_C_per_m2": {"r²SCAN+rVV10": -1.51, "r²SCAN": -1.37, "PBEsol": -1.42, "LDA": -1.61, "HSE06": -1.35}, "e31_C_per_m2": {"r²SCAN+rVV10": -1.73, "r²SCAN": -2.06, "PBEsol": -1.66, "LDA": -1.31, "HSE06": -2.14}, "e32_C_per_m2": {"r²SCAN+rVV10": -1.65, "r²SCAN": -1.67, "PBEsol": -1.57, "LDA": -1.51, "HSE06": -1.61}, "e15_C_per_m2": {"r²SCAN+rVV10": -0.22, "r²SCAN": -0.28, "PBEsol": -0.21, "LDA": -0.14, "HSE06": -0.3}, "e24_C_per_m2": {"r²SCAN+rVV10": 0.75, "r²SCAN": 0.75, "PBEsol": 0.79, "LDA": 0.79, "HSE06": 0.66}, "d33_pm_per_V": {"r²SCAN+rVV10": -2.4, "r²SCAN": -1.7, "PBEsol": -2.2, "LDA": -3.1, "HSE06": -1.6}, "d31_pm_per_V": {"r²SCAN+rVV10": -3.0, "r²SCAN": -4.6, "PBEsol": -3.0, "LDA": -1.4, "HSE06": -5.1}, "d32_pm_per_V": {"r²SCAN+rVV10": -2.3, "r²SCAN": -2.2, "PBEsol": -2.3, "LDA": -2.2, "HSE06": -1.9}, "d15_pm_per_V": {"r²SCAN+rVV10": -2.4, "r²SCAN": -3.3, "PBEsol": -2.5, "LDA": -1.5, "HSE06": -3.6}, "d24_pm_per_V": {"r²SCAN+rVV10": 8.4, "r²SCAN": 8.6, "PBEsol": 9.5, "LDA": 9.0, "HSE06": 7.3}, "d33f_pm_per_V": {"r²SCAN+rVV10": -4.08, "r²SCAN": -3.65, "PBEsol": -3.95, "LDA": -4.37, "HSE06": -3.49}, "C11_C22_C33_GPa": {"r²SCAN+rVV10": [375, 389, 373], "r²SCAN": [349, 387, 377], "PBEsol": [361, 374, 360], "LDA": [401, 393, 371], "HSE06": [343, 398, 388]}, "C23_C13_C12_GPa": {"r²SCAN+rVV10": [128, 112, 148], "r²SCAN": [127, 102, 135], "PBEsol": [126, 112, 145], "LDA": [134, 129, 166], "HSE06": [129, 98, 133]}, "C44_C55_C66_GPa": {"r²SCAN+rVV10": [90, 91, 129], "r²SCAN": [88, 84, 124], "PBEsol": [83, 85, 122], "LDA": [89, 94, 133], "HSE06": [91, 83, 124]}, "Hill_bulk_and_shear_moduli_GPa": {"r²SCAN+rVV10": [212, 110], "r²SCAN": [204, 107], "PBEsol": [206, 104], "LDA": [224, 111], "HSE06": [204, 109]}, "gap_eV": {"r²SCAN+rVV10": 4.12, "r²SCAN": 4.13, "PBEsol": 3.62, "LDA": 3.61, "HSE06": 5.3}, "lattice_constants_A": {"r²SCAN+rVV10": [5.26, 5.047, 5.073], "r²SCAN": [5.277, 5.058, 5.089], "PBEsol": [5.252, 5.041, 5.067], "LDA": [5.206, 5.004, 5.023], "HSE06": [5.267, 5.052, 5.083]}, "what_explains_them_in_r²SCAN+rVV10": {"volume_per_cation_site_A3": 33.66, "density_g_per_cm3": 8.233, "by_element": {"Ta": {"coordination": 6.7, "bond_A": 2.049, "bader_charge_e": 3.04, "mean_born_charge_e": 6.24, "shift_against_O_pm_per_MV_per_cm": 0.72, "shift_against_O_pm_per_percent_of_strain": -1.06}, "Hf": {"coordination": 6.7, "bond_A": 2.132, "bader_charge_e": 2.73, "mean_born_charge_e": 5.27, "shift_against_O_pm_per_MV_per_cm": 0.75, "shift_against_O_pm_per_percent_of_strain": -1.06}, "Zr": {"coordination": 6.7, "bond_A": 2.144, "bader_charge_e": 2.69, "mean_born_charge_e": 5.33, "shift_against_O_pm_per_MV_per_cm": 0.84, "shift_against_O_pm_per_percent_of_strain": -1.14}, "Sr": {"coordination": 6.9, "bond_A": 2.383, "bader_charge_e": 1.59, "mean_born_charge_e": 2.65, "shift_against_O_pm_per_MV_per_cm": 0.81, "shift_against_O_pm_per_percent_of_strain": -2.1}, "O": {"coordination": 3.3, "bond_A": 2.132, "bader_charge_e": -1.35, "mean_born_charge_e": -2.64}}, "largest_shear_stress_that_the_held_shape_leaves_GPa": 0.5, "anions'_mean_polar_shift_A": 0.289, "effective_polar_frequency_per_cm": 303, "ions'_part_of_the_permittivity_33": {"linear": 19.5, "between fields of ±1 MV/cm": 19.5}, "with_the_ions_clamped": {"e33_C_per_m2": 0.64, "C33_GPa": 434}, "ions'_part_of_e33_C_per_m2": {"linear": -2.15, "between strains of ±0.5%": -2.15}}}, "tetragonal (P4₂/nmc)": {"mean_static_permittivity": {"r²SCAN+rVV10": 30.9, "r²SCAN": 32.6, "PBEsol": 33.8, "LDA": 36.2, "HSE06": 31.5}, "static_permittivity's_principal_values": {"r²SCAN+rVV10": [23.5, 33.5, 35.7], "r²SCAN": [23.5, 35.9, 38.3], "PBEsol": [25.4, 35.5, 40.6], "LDA": [24.6, 35.4, 48.6], "HSE06": [22.9, 34.2, 37.2]}, "mean_optical_permittivity": {"r²SCAN+rVV10": 4.95, "r²SCAN": 4.93, "PBEsol": 5.4, "LDA": 5.41, "HSE06": 4.6}, "Hill_bulk_and_shear_moduli_GPa": {"r²SCAN+rVV10": [225, 74]}, "gap_eV": {"r²SCAN+rVV10": 4.17, "r²SCAN": 4.2, "PBEsol": 3.66, "LDA": 3.66, "HSE06": 5.37}, "lattice_constants_A": {"r²SCAN+rVV10": [5.169, 5.102, 5.098], "r²SCAN": [5.194, 5.109, 5.106], "PBEsol": [5.157, 5.095, 5.09], "LDA": [5.105, 5.057, 5.05], "HSE06": [5.181, 5.1, 5.098]}, "share_of_Hf_and_Zr_with_eight_bonds_of_those_that_vacancies_allow": {"r²SCAN+rVV10": 0.41, "r²SCAN": 0.41, "PBEsol": 0.38, "LDA": 0.41, "HSE06": 0.41}, "what_explains_them_in_r²SCAN+rVV10": {"volume_per_cation_site_A3": 33.61, "density_g_per_cm3": 8.246, "by_element": {"Ta": {"coordination": 5.5, "bond_A": 1.974, "bader_charge_e": 3.02, "mean_born_charge_e": 6.29, "shift_against_O_pm_per_MV_per_cm": 1.29}, "Hf": {"coordination": 6.7, "bond_A": 2.135, "bader_charge_e": 2.74, "mean_born_charge_e": 5.32, "shift_against_O_pm_per_MV_per_cm": 1.23}, "Zr": {"coordination": 6.9, "bond_A": 2.158, "bader_charge_e": 2.7, "mean_born_charge_e": 5.39, "shift_against_O_pm_per_MV_per_cm": 1.18}, "Sr": {"coordination": 7.9, "bond_A": 2.434, "bader_charge_e": 1.59, "mean_born_charge_e": 2.58, "shift_against_O_pm_per_MV_per_cm": 1.24}, "O": {"coordination": 3.3, "bond_A": 2.138, "bader_charge_e": -1.35, "mean_born_charge_e": -2.66}}, "largest_shear_stress_that_the_held_shape_leaves_GPa": 1.0, "anions'_mean_tetragonal_shift_along_a_b_c_A": [0.25, 0.12, 0.01], "effective_polar_frequency_per_cm": 258, "ions'_part_of_the_permittivity_33": {"linear": 30.4, "between fields of ±1 MV/cm": 30.8}}}, "monoclinic (P2₁/c)": {"mean_static_permittivity": {"r²SCAN+rVV10": 19.2, "r²SCAN": 19.7, "PBEsol": 20.2, "LDA": 19.1, "HSE06": 18.9}, "static_permittivity's_principal_values": {"r²SCAN+rVV10": [15.5, 20.3, 22.0], "r²SCAN": [15.9, 20.7, 22.5], "PBEsol": [16.2, 21.1, 23.2], "LDA": [15.3, 20.0, 22.0], "HSE06": [15.6, 19.7, 21.5]}, "mean_optical_permittivity": {"r²SCAN+rVV10": 4.77, "r²SCAN": 4.73, "PBEsol": 5.17, "LDA": 5.19, "HSE06": 4.41}, "Hill_bulk_and_shear_moduli_GPa": {"r²SCAN+rVV10": [172, 96]}, "gap_eV": {"r²SCAN+rVV10": 4.12, "r²SCAN": 4.1, "PBEsol": 3.58, "LDA": 3.58, "HSE06": 5.22}, "lattice_constants_A": {"r²SCAN+rVV10": [5.273, 5.113, 5.217], "r²SCAN": [5.314, 5.139, 5.213], "PBEsol": [5.284, 5.118, 5.203], "LDA": [5.226, 5.071, 5.17], "HSE06": [5.317, 5.144, 5.195]}, "what_explains_them_in_r²SCAN+rVV10": {"angles_deg": [90.0, 90.0, 99.0], "volume_per_cation_site_A3": 34.73, "density_g_per_cm3": 7.981, "by_element": {"Ta": {"coordination": 6.7, "bond_A": 2.047, "bader_charge_e": 3.04, "mean_born_charge_e": 6.22, "shift_against_O_pm_per_MV_per_cm": 0.57}, "Hf": {"coordination": 6.7, "bond_A": 2.128, "bader_charge_e": 2.72, "mean_born_charge_e": 5.2, "shift_against_O_pm_per_MV_per_cm": 0.54}, "Zr": {"coordination": 6.7, "bond_A": 2.14, "bader_charge_e": 2.68, "mean_born_charge_e": 5.27, "shift_against_O_pm_per_MV_per_cm": 0.57}, "Sr": {"coordination": 6.8, "bond_A": 2.371, "bader_charge_e": 1.58, "mean_born_charge_e": 2.61, "shift_against_O_pm_per_MV_per_cm": 0.46}, "O": {"coordination": 3.4, "bond_A": 2.13, "bader_charge_e": -1.34, "mean_born_charge_e": -2.61}}, "largest_shear_stress_that_the_held_shape_leaves_GPa": 0.6, "effective_polar_frequency_per_cm": 340, "ions'_part_of_the_permittivity_33": {"linear": 15.4, "between fields of ±1 MV/cm": 15.4}}}}, "changes": {"from": "Hf0.5Zr0.5O2, stress-free", "the polar phase's mean static permittivity": {"r²SCAN+rVV10": 0.8, "r²SCAN": 1.0, "PBEsol": 0.9, "LDA": 0.7, "HSE06": 1.0, "methods_agree_on_the_sign": "yes"}, "the polar phase's e33, in C/m²": {"r²SCAN+rVV10": 0.01, "r²SCAN": 0.0, "PBEsol": 0.02, "LDA": 0.0, "HSE06": 0.0, "methods_agree_on_the_sign": "too close to tell"}, "the polar phase's d33 with its plane clamped, in pm/V": {"r²SCAN+rVV10": -0.2, "r²SCAN": -0.17, "PBEsol": -0.13, "LDA": -0.21, "HSE06": -0.17, "methods_agree_on_the_sign": "yes"}, "the tetragonal phase's mean static permittivity": {"r²SCAN+rVV10": -29.3, "r²SCAN": -44.7, "PBEsol": -29.6, "LDA": -10.0, "HSE06": -31.4, "methods_agree_on_the_sign": "yes"}, "the monoclinic phase's mean static permittivity": {"r²SCAN+rVV10": 0.7, "r²SCAN": 0.9, "PBEsol": 0.8, "LDA": 0.6, "HSE06": 0.8, "methods_agree_on_the_sign": "yes"}}, "r²SCAN+rVV10_structure_of_the_polar_phase": {"cell_A": [[10.519, 0.0, 0.0], [0.0, 10.094, 0.0], [0.0, 0.0, 10.145]], "fractional_positions": {"Ta": "0.9829 0.9917 0.9985; 0.4838 0.4872 0.5021", "Hf": "0.9845 0.9887 0.5002; 0.0200 0.7571 0.2488; 0.9842 0.4887 0.4976; 0.0149 0.2610 0.7511; 0.7353 0.7576 0.4948; 0.7353 0.2571 0.5016; 0.5144 0.7635 0.7555; 0.5160 0.7570 0.2499; 0.4843 0.4904 0.9997; 0.5150 0.2566 0.7487; 0.2668 0.9910 0.2508; 0.2356 0.7590 0.0019; 0.2348 0.7582 0.5007; 0.2359 0.2590 0.9964", "Zr": "0.0167 0.7585 0.7510; 0.9854 0.4907 0.0011; 0.0139 0.2584 0.2512; 0.7637 0.9907 0.7489; 0.7666 0.9922 0.2501; 0.7321 0.7585 0.0003; 0.7678 0.4937 0.2515; 0.7366 0.2619 0.9968; 0.4836 0.9938 0.0038; 0.4851 0.9880 0.5004; 0.5175 0.2588 0.2494; 0.2651 0.9935 0.7502; 0.2649 0.4942 0.7504; 0.2663 0.4907 0.2501; 0.2319 0.2557 0.5007", "Sr": "0.7593 0.4967 0.7470", "O": "0.8677 0.8627 0.8792; 0.8835 0.8519 0.6236; 0.8682 0.8525 0.3718; 0.8936 0.8627 0.1223; 0.9478 0.5991 0.8319; 0.8231 0.5913 0.5369; 0.9435 0.5844 0.3079; 0.8172 0.5911 0.0689; 0.8817 0.3422 0.8824; 0.8889 0.3447 0.6156; 0.8661 0.3532 0.3731; 0.8832 0.3544 0.1270; 0.9396 0.0844 0.8239; 0.8172 0.0852 0.5658; 0.9358 0.0875 0.3193; 0.8210 0.0854 0.0628; 0.6133 0.9107 0.8754; 0.6320 0.8850 0.6251; 0.6170 0.8939 0.3744; 0.6340 0.8929 0.1272; 0.6766 0.6862 0.8279; 0.5671 0.6455 0.5669; 0.6857 0.6657 0.3125; 0.5632 0.6591 0.0724; 0.6042 0.3797 0.8828; 0.6153 0.3861 0.6107; 0.6136 0.3991 0.3754; 0.6355 0.3963 0.1258; 0.6890 0.1650 0.8107; 0.5702 0.1509 0.5720; 0.6867 0.1619 0.3206; 0.5719 0.1573 0.0740; 0.3668 0.8569 0.8759; 0.3823 0.8517 0.6238; 0.3668 0.8533 0.3741; 0.3818 0.8550 0.1262; 0.4374 0.5888 0.8189; 0.3233 0.5852 0.5619; 0.4396 0.5862 0.3268; 0.3173 0.5900 0.0711; 0.3627 0.3565 0.8730; 0.3838 0.3584 0.6225; 0.3693 0.3573 0.3778; 0.3854 0.3551 0.1237; 0.4312 0.0930 0.8225; 0.3191 0.0901 0.5713; 0.4339 0.0891 0.3188; 0.3149 0.0924 0.0722; 0.1130 0.8986 0.8809; 0.1348 0.8941 0.6246; 0.1186 0.8926 0.3755; 0.1324 0.8996 0.1230; 0.1930 0.6682 0.8187; 0.0734 0.6549 0.5716; 0.1886 0.6614 0.3194; 0.0730 0.6607 0.0728; 0.1204 0.3974 0.8741; 0.1336 0.3918 0.6251; 0.1175 0.3930 0.3740; 0.1359 0.3864 0.1243; 0.1839 0.1620 0.8184; 0.0685 0.1540 0.5702; 0.1839 0.1589 0.3182; 0.0630 0.1507 0.0618"}}, "notes_on_the_results": {"doubts": ["In every method the tetragonal cell has distorted with the cell's own period, and only 38 to 41% of the Hf and Zr that could have eight bonds keep them. That can halve its permittivity."]}, "run_times": ["one phase's search with PET-MAD, and its r²SCAN+rVV10 relaxations in our DFT code, 6 runs (96 atoms): 190 to 1,575 s each on 8 vCPUs (AMD EPYC, Intel Xeon).", "r²SCAN+rVV10 relaxations and responses to fields and strains, for 3 phases, in our DFT code (96 atoms): 7,007 s on 16 vCPUs (Intel Xeon).", "the phases relaxed again in r²SCAN, in our DFT code, with steps from PET-MAD (96 atoms): 219 s on 8 vCPUs (Intel Xeon).", "r²SCAN relaxations and responses to fields and strains, for 3 phases, in our DFT code (96 atoms): 2,557 s on 16 vCPUs (Intel Xeon).", "the phases relaxed again in PBEsol, in our DFT code, with steps from PET-MAD (96 atoms): 177 s on 8 vCPUs (Intel Xeon).", "PBEsol relaxations and responses to fields and strains, for 3 phases, in our DFT code (96 atoms): 1,326 s on 16 vCPUs (AMD EPYC).", "the phases relaxed again in LDA, in our DFT code, with steps from PET-MAD (96 atoms): 158 s on 8 vCPUs (Intel Xeon).", "LDA relaxations and responses to fields and strains, for 3 phases, in our DFT code (96 atoms): 1,167 s on 16 vCPUs (AMD EPYC).", "HSE06 relaxations and responses to fields and strains, for 3 phases, in our DFT code (96 atoms): 479 s on one H100."]}